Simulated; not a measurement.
{"formula": "FeGe2", "space_group": "I4/mcm", "property": "orbital make-up of the electronic states", "method": {"name": "r²SCAN, with Löwdin's projections of the states", "program": "our DFT code", "known_error": "In our tests on 61 crystals, our DFT code and VASP agreed within 0.05 eV on a centre and 1 point on a share nine times in ten, but another choice of orbitals often changes a share by 10 to 60% of itself, and typically moves a centre by 0.1 eV, or by 0.3 for an early metal's d and 0.7 for a metal's p."}, "notes": ["Our DFT code projects the states on free atoms' orbitals, made orthogonal by Löwdin's method, and our own script averages over energy, so counts and shares are approximate.", "A shell's centre is the mean energy of the middle 80% of its filled states, over all its element's atoms, and its marks are the means around their 10% and 90% points. Its count includes its share of the bonds, so a formally empty shell has one too.", "Energies are from the Fermi level, and states are counted down to −12 eV, or −17 for Ge 4s and Ge 4p. A shell may have gaps between its marks, so its centre is a mean and needn't be a level. Weight in a distant band can pull a mark far out, and the centre too.", "Densities of states are of both spins, and are converged to about 5%, except beside narrow peaks and in dips. Those at the Fermi level are averaged over about 0.1 eV, so beside a steep edge they take in its tail.", "The rest of the states lies in shells that aren't named, such as most elements' outer s, or in no orbital, as between the atoms. Most metals' empty p shells aren't projected on, so their neighbours' counts and shares take in part of that weight.", "The remaining notes are on the crystal's structure and ground state.", "r²SCAN puts the magnetic metals Cr, Fe and Co too low in energy beside many of their compounds, so one that has been made can seem unstable, most of all where that element is among its competing phases.", "r²SCAN can give a metal moments that are too large, or that the real one lacks, and can choose the wrong order."], "structure": {"cell": {"a": 5.911, "c": 4.918}, "sites": [["Fe", "4a", 0, 0, 0.25], ["Ge", "8h", 0.1547, 0.6547, 0]], "relaxed_in": "r²SCAN", "starting_structure": "a calculated one from the Materials Project"}, "values": {"filled_shells": {"Fe 3d": {"electrons_per_atom": 6.9, "centre_eV": -2.65, "lower_mark_eV": -4.8, "upper_mark_eV": -1.0}, "Ge 4s": {"electrons_per_atom": 1.5, "centre_eV": -8.62, "lower_mark_eV": -12.4, "upper_mark_eV": -3.4}, "Ge 4p": {"electrons_per_atom": 2.7, "centre_eV": -4.32, "lower_mark_eV": -10.2, "upper_mark_eV": -1.1}}, "states_at_the_fermi_level_per_eV_per_atom": 0.15, "mean_states_per_eV_per_atom_in_ranges_from_the_fermi_level": {"−1.5 to 0 eV": 0.55, "−0.3 to 0 eV": 0.15, "0 to 0.3 eV": 0.23, "0 to 1.5 eV": 0.58}, "shares_at_the_fermi_level_percent": {"Fe 3d": 52, "Ge 4p": 31, "Ge 4s": 14, "the rest": 3}, "states_at_the_fermi_level_per_eV_per_atom_of_its_element": {"Fe 3d": 0.23, "Ge 4s": 0.032, "Ge 4p": 0.069}}, "ground_state": {"method": "r²SCAN", "program": "our DFT code", "energy_above_hull_meV_per_atom": 130, "magnetic_order": "antiferromagnetic"}, "notes_on_the_results": {"notes": ["Within 1.5 eV of the Fermi level the density of states, per eV and atom and averaged over about 0.1 eV, is highest (0.94) at −1.05 eV. Within 1.5 eV of the Fermi level it is lowest (0.13) at −0.05 eV."]}, "run_times": {"this_property": ["Our DFT code, r²SCAN single point with density of states (12 atoms, 252 k-points, 1,694-point k-mesh for the density of states, spin-polarised): 27 s on 16 vCPUs (AMD EPYC)."]}}